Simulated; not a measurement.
{"material": "PtTeS on SnS₂", "family": "stacked monolayers of unlike semiconductors", "design": {"first": "SnS2", "second": "PtTeS"}, "what": "The band offsets of one monolayer on another. The barrier for an electron is the second sheet's conduction edge less the first's, and for a hole the first's valence edge less the second's. Where a sheet's two faces are of different elements, the one named last faces the other sheet. A polar sheet's free structure may be given either way up. No sheet's stability was tested. Structures are Cartesian, in Å.", "method": "Each free sheet is relaxed in r²SCAN+rVV10 within its structure type, after a rough relaxation in PBEsol. Its band edges against the vacuum are HSE06's, with r²SCAN's shift by spin–orbit coupling. A slightly strained common cell, relaxed in r²SCAN+rVV10, adds the dipole that joining makes. It stands for a twisted or incommensurate stack, on which the spacing and binding depend. The sheets' mixing of states and screening of each other are left out, as are excitons, and an alloy is one ordered cell. All is in VASP, without spin polarisation.", "check_against_measurements": {"summary": "No barrier for electrons was scored against a measurement in this family. Five between dichalcogenides of Mo, W or Pt were missed by 0.07 eV on average (Baranowski 2017, Li 2021, Catanzaro 2023, Zhao 2024, Zhang 2025). The one that was found for another sheet, from MoS₂ into BN, is converted from two measurements for holes that disagree (Xing 2020, Huberich 2026), and the calculation is 1.3 eV under their mean. The barrier for holes failed its check, mostly through doubtful measurements that it missed by up to 2.8 eV, as from WSe₂ into SnS₂ (Zribi 2019). It was 0.4 to 0.5 eV too small into BN from three dichalcogenides (Ulstrup 2019, Sushko 2020, Magorrian 2022), and 0.4 too large from MoSe₂ into PbI₂ (Xiao 2020). From WS₂ into GaS it is 0.97 eV, against 0.58 for stoichiometric GaS and 0.92 for a sulphur-poor film (Lu 2021). The least change below is a guess from those misses. No binding energy was checked.", "properties": {"barrier for electrons": {"bar": "unchecked", "least_change_taken_as_resolved": "0.6 eV"}}, "failed": {"barrier for holes": "an error in a change of 1.12 eV, against a bar of 0.35 and 1.07 for predicting no change, mostly through three doubtful measurements among nine"}}, "caution": "Some of these results are doubtful; see the notes after them.", "first": {"name": "SnS2", "formula": "SnS2", "structure_type": "octahedra, like CdI₂", "edges_against_the_facing_vacuum_eV": {"r2SCAN": {"valence": -7.094, "conduction": -5.125}, "HSE06": {"valence": -7.396, "conduction": -4.936}, "HSE06_with_spin_orbit_shift": {"valence": -7.391, "conduction": -4.934}}, "edges_in_this_cell's_zone": ["0.28 Å⁻¹ from Γ", "M"], "gap_eV": 2.457, "least_direct_gap_eV": 2.74, "vacuum_rise_from_far_to_facing_side_eV": 0.0, "before_relaxing": {"symbols": ["S", "Sn", "S"], "cell": [[3.4892, 0.0, 0.0], [-1.7446, 3.021736, 0.0], [0.0, 0.0, 16.753491]], "positions": [[-0.0, 2.014491, 7.0], [0.0, 0.0, 8.376745], [1.7446, 1.007245, 9.753491]]}, "relaxed": {"symbols": ["S", "Sn", "S"], "cell": [[3.656027, 0.0, 0.0], [-1.828014, 3.166213, 0.0], [0.0, 0.0, 16.933342]], "positions": [[-0.0, 2.110808, 7.0], [-0.0, 0.0, 8.466671], [1.828014, 1.055404, 9.933342]]}}, "second": {"name": "PtTeS", "formula": "PtTeS", "structure_type": "octahedra, like CdI₂", "edges_against_the_facing_vacuum_eV": {"r2SCAN": {"valence": -6.576, "conduction": -5.498}, "HSE06": {"valence": -6.78, "conduction": -5.339}, "HSE06_with_spin_orbit_shift": {"valence": -6.597, "conduction": -5.367}}, "edges_in_this_cell's_zone": ["Γ", "K"], "gap_eV": 1.23, "least_direct_gap_eV": 1.786, "vacuum_rise_from_far_to_facing_side_eV": 1.621, "before_relaxing": {"symbols": ["S", "Pt", "Te"], "cell": [[3.4463, 0.0, 0.0], [-1.72315, 2.984583, 0.0], [0.0, 0.0, 17.243592]], "positions": [[-0.0, 1.989722, 7.0], [0.0, 0.0, 8.359818], [1.72315, 0.994861, 10.243592]]}, "relaxed": {"symbols": ["S", "Pt", "Te"], "cell": [[3.755893, 0.0, 0.0], [-1.877947, 3.252699, 0.0], [0.0, 0.0, 16.6527]], "positions": [[-0.0, 2.168466, 7.0], [-0.0, 0.0, 8.208981], [1.877947, 1.084233, 9.6527]]}}, "alignment": "type I, with both carriers lowest in PtTeS", "barriers_from_first_into_second_eV": {"electron": -0.301, "hole": -0.926}, "stack": {"principal_strains": [[0.0137, 0.0137], [-0.0132, -0.0132]], "spacing_A": 3.289, "rigid_binding_meV_per_A2": 13.61, "rise_of_second_sheet_by_the_dipole_eV": 0.132, "before_relaxing": {"symbols": ["S", "Sn", "S", "S", "Sn", "S", "S", "Sn", "S", "S", "Sn", "S", "S", "Sn", "S", "S", "Sn", "S", "S", "Sn", "S", "S", "Pt", "Te", "S", "Pt", "Te", "S", "Pt", "Te", "S", "Pt", "Te", "S", "Pt", "Te", "S", "Pt", "Te", "S", "Pt", "Te"], "cell": [[9.805939, 0.0, 0.0], [4.902971, 8.492193, 0.0], [0.0, 0.0, 22.988042]], "positions": [[9.80594, 5.661463, 7.0], [11.206789, 7.279022, 8.466671], [9.105516, 7.683413, 9.933342], [9.105515, 2.021951, 7.0], [10.506364, 3.639511, 8.466671], [8.405091, 4.043902, 9.933342], [6.303819, 4.448292, 7.0], [7.704667, 6.065852, 8.466671], [5.603395, 6.470243, 9.933342], [5.603394, 0.808781, 7.0], [7.004242, 2.426341, 8.466671], [4.90297, 2.830732, 9.933342], [2.801698, 3.235122, 7.0], [4.202546, 4.852682, 8.466671], [11.907212, 5.257072, 9.933342], [7.004244, 8.087803, 7.0], [3.502121, 1.21317, 8.466671], [1.400848, 1.617561, 9.933342], [13.308061, 6.874633, 7.0], [0.0, 0.0, 8.466671], [7.704666, 0.404391, 9.933342], [10.11594, 5.831462, 13.335342], [12.217213, 6.235852, 14.544323], [10.816364, 7.853413, 15.988042], [7.314243, 3.405121, 13.335342], [9.415515, 3.809511, 14.544323], [8.014667, 5.427072, 15.988042], [4.512545, 0.978781, 13.335342], [6.613818, 1.38317, 14.544323], [5.21297, 3.000732, 15.988042], [6.613819, 7.044633, 13.335342], [8.715092, 7.449022, 14.544323], [2.411273, 0.574391, 15.988042], [3.812122, 4.618292, 13.335342], [5.913395, 5.022682, 14.544323], [4.512546, 6.640243, 15.988042], [10.816363, 2.191951, 13.335342], [3.111697, 2.596341, 14.544323], [11.516788, 4.213902, 15.988042], [12.917637, 8.257803, 13.335342], [0.31, 0.17, 14.544323], [8.715091, 1.787561, 15.988042]]}, "relaxed": {"symbols": ["S", "Sn", "S", "S", "Sn", "S", "S", "Sn", "S", "S", "Sn", "S", "S", "Sn", "S", "S", "Sn", "S", "S", "Sn", "S", "S", "Pt", "Te", "S", "Pt", "Te", "S", "Pt", "Te", "S", "Pt", "Te", "S", "Pt", "Te", "S", "Pt", "Te", "S", "Pt", "Te"], "cell": [[9.805939, 0.0, 0.0], [4.902971, 8.492193, 0.0], [0.0, 0.0, 22.903049]], "positions": [[9.806747, 5.662782, 7.0], [11.205348, 7.277543, 8.453884], [9.104737, 7.681721, 9.909331], [9.107071, 2.022684, 7.000669], [10.505346, 3.641534, 8.453317], [8.4111, 4.047134, 9.904559], [6.305597, 4.447382, 7.003091], [7.70631, 6.066795, 8.454837], [5.594316, 6.46665, 9.903154], [5.600602, 0.808219, 7.001341], [7.003421, 2.426135, 8.454212], [4.903675, 2.831869, 9.907351], [2.80195, 3.236161, 7.003063], [4.202662, 4.852824, 8.457728], [11.907081, 5.256567, 9.9082], [7.004191, 8.084635, 7.000469], [3.503008, 1.212434, 8.455024], [1.406071, 1.608229, 9.895215], [13.306519, 6.876344, 7.001674], [0.000644, -0.000635, 8.451216], [7.702535, 0.414688, 9.895758], [10.112829, 5.832455, 13.18574], [12.216613, 6.233656, 14.421442], [10.817232, 7.852808, 15.903049], [7.310186, 3.400832, 13.192566], [9.4149, 3.810032, 14.422195], [8.013277, 5.428856, 15.902686], [4.511732, 0.977033, 13.186676], [6.612661, 1.383878, 14.420716], [5.213627, 3.00173, 15.898843], [6.623112, 7.049017, 13.192467], [8.715782, 7.450122, 14.420967], [2.413072, 0.575363, 15.901203], [3.813773, 4.620508, 13.187945], [5.913032, 5.022208, 14.418672], [4.511895, 6.638867, 15.89989], [10.810655, 2.199516, 13.202025], [3.113638, 2.59707, 14.419246], [11.516345, 4.211686, 15.901291], [12.920194, 8.249886, 13.201795], [0.310272, 0.169016, 14.423118], [8.714439, 1.787635, 15.900535]]}}, "notes_on_the_results": {"warnings": ["One barrier is too near zero for this method to settle the type of alignment."]}, "run_times": ["r²SCAN+rVV10 relaxation of a free sheet in VASP, on 9×9 k-points (3 atoms): 256 s on 16 vCPUs (AMD EPYC).", "r²SCAN and HSE06 bands of a free sheet in VASP, on 18×18 k-points (3 atoms): 174 s on 16 vCPUs (Intel Xeon).", "r²SCAN bands of a free sheet with spin–orbit coupling in VASP, on 36×36 k-points (3 atoms): 240 s on 16 vCPUs (Intel Xeon).", "r²SCAN+rVV10 relaxation of a free sheet in VASP, on 8×8 k-points (3 atoms): 341 s on 16 vCPUs (Intel Xeon).", "r²SCAN and HSE06 bands of a free sheet in VASP, on 12×12 k-points (3 atoms): 122 s on 16 vCPUs (AMD EPYC).", "r²SCAN bands of a free sheet with spin–orbit coupling in VASP, on 24×24 k-points (3 atoms): 206 s on 16 vCPUs (Intel Xeon).", "r²SCAN+rVV10 search for the stack's spacing in VASP, on 3×3 k-points (42 atoms): 1,746 s on 16 vCPUs (AMD EPYC).", "r²SCAN+rVV10 relaxation of the stack in VASP, on 3×3 k-points (42 atoms): 1,069 s on 16 vCPUs (AMD EPYC).", "r²SCAN+rVV10 energy and dipole of the stack in VASP, on 3×3 k-points (42 atoms): 564 s on 16 vCPUs (AMD EPYC).", "r²SCAN+rVV10 energy and dipole of the stack's lower sheet in VASP, on 3×3 k-points (21 atoms): 1,268 s on 16 vCPUs (AMD EPYC).", "r²SCAN+rVV10 energy and dipole of the stack's upper sheet in VASP, on 3×3 k-points (21 atoms): 212 s on 16 vCPUs (AMD EPYC)."]}